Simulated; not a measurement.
{"formula": "YbUO4", "space_group": "R-3m", "property": "relaxed structure and formation energy", "method": {"name": "r²SCAN+U (U = 1 eV on uranium)", "program": "dft", "known_error": "On oxides and halides of Ce and uranium in our tests, it missed measured formation enthalpies by 0.04 eV per atom on average."}, "notes": ["A learned potential took the relaxation's first steps, and DFT finished it. No distortion of lower symmetry was looked for, except any that an order of spins or orbitals brings, so the crystal may be unstable against one.", "The values with spin–orbit coupling rest on a further run, with no atom moved and the spins started along c. All the others leave it out.", "The hull is built from a list of measured and predicted phases of these elements, in the same method. Most of those were relaxed by a learned potential and then loosely by DFT, which in a few left the potential's cell as it was.", "The energies of the metals with a U, and of O₂, F₂ and Cl₂, each have a shift that is fitted to measured formation enthalpies.", "A label such as O1 counts that element's sites, in the structure's order.", "The formation energy is relative to fcc Yb, uranium's fitted energy and O₂'s fitted energy.", "r²SCAN binds trivalent Yb too weakly, by about 0.6 eV for each Yb atom beyond its usual error, and divalent YbCl₂ by 0.4, in our tests against measurement. It also puts Yb's filled 4f levels too high, which narrows the gap of a compound of divalent Yb or closes it.", "The moments on uranium are the spins alone, without the orbital moment, which opposes the spin and is usually as large or larger. The real moments on uranium, and their order, may be quite different, or they may vanish.", "Uranium has no stable isotope, so this crystal is radioactive.", "The formation energy isn't corrected for spin–orbit coupling.", "r²SCAN+U can choose the wrong magnetic order, or give one to a crystal that really has none."], "caution": "Some of these results are doubtful; see the notes after them.", "structure": {"cell": {"a": 3.852, "c": 17.634}, "sites": [["Yb", "3a", 0, 0, 0], ["U", "3b", 0, 0, 0.5], ["O", "6c", 0, 0, 0.1313], ["O", "6c", 0, 0, 0.3809]], "relaxed_in": "r²SCAN+U (U = 1 eV on uranium)", "before_relaxation": {"source": "a calculated one from the Alexandria database", "space_group": "R-3m", "cell": {"a": 3.875, "c": 17.496}, "sites": [["Yb", "3a", 0, 0, 0], ["U", "3b", 0, 0, 0.5], ["O", "6c", 0, 0, 0.1361], ["O", "6c", 0, 0, 0.3867]]}}, "values": {"formation_energy_eV_per_atom": -3.618, "energy_above_hull_meV_per_atom": 0, "band_gap_eV": 0.0, "states_at_fermi_level_per_eV_per_atom": 0.54, "unenhanced_sommerfeld_coefficient_mJ_per_K2_per_mol_of_atoms": 1.28, "density_g_per_cm3": 10.44, "volume_Å3_per_atom": 12.59, "magnetic_order": "ferrimagnetic", "kind_of_order_is_decided_in_this_method": false, "net_moment_μB_per_formula_unit": 0.0, "band_gap_with_spin_orbit_eV": 0.0, "states_at_fermi_level_with_spin_orbit_per_eV_per_atom": 0.61, "dimensions_of_bonding": 3, "is_polar": false, "nearest_neighbours_Å": {"U–O": 2.1, "Yb–O": 2.32}, "neighbours": {"Yb": "8 O (2 at 2.32 and 6 at 2.38 Å) [YbO₈ cube]", "U": "8 O (2 at 2.10 and 6 at 2.31 Å) [UO₈ cube]", "O1": "3 U at 2.31 Å and 1 Yb at 2.32 Å", "O2": "1 U at 2.10 Å and 3 Yb at 2.38 Å"}, "shortest_distances_of_other_pairs_Å": {"Yb–U": 3.69, "Yb–Yb": 3.85, "U–U": 3.85}, "lowest_mixture_of_other_formulas": [{"formula": "Yb3U2O10", "space_group": "C2/m", "share_of_atoms": 0.5, "formation_energy_eV_per_atom": -3.548, "structure_is_by_analogy": true}, {"formula": "Yb2U3O10", "space_group": "C2/m", "share_of_atoms": 0.5, "formation_energy_eV_per_atom": -3.629, "structure_is_by_analogy": true}], "energy_above_that_mixture_meV_per_atom": -29}, "notes_on_the_results": {"notes": ["The states at the Fermi level are averaged over about 0.1 eV. Its bands overlap so little that this average may be what gives it most of them, so they and the Sommerfeld coefficient are only rough.", "Through its 8 O, Yb shares edges with 6 Yb and 6 U. Through its 8 O, U shares edges with 6 Yb and 6 U.", "Learned potentials relaxed some other structures of this formula and put them higher, and DFT didn't calculate them, so one may still be lower. The nearest is in space group P4/mmm, and is estimated to lie about 15 meV per atom higher.", "The relaxed crystal is itself among the listed phases, one built by analogy with a form of CaUO₄.", "The magnetic order is undecided, since the runs disagree on how the lowest states rank.", "An order of the f orbitals strains the crystal by up to 1.2% and shifts atoms by up to 0.01 Å, which is averaged out in the structure that is given. Before that averaging, U has 8 O (2 at 2.10, 2 at 2.28 and 4 at 2.33 Å); Yb has 8 O (2 at 2.32, 2 at 2.36 and 4 at 2.39 Å).", "Occupations of the f shells' natural orbitals, out of 1 for each spin, with U = 1 eV on uranium: U, majority 0.87, 0.31, 0.20, 0.13, 0.12, 0.07 × 2 and minority 0.24, 0.16, 0.12, 0.11, 0.07, 0.06, 0.05. These 5f orbitals are found without spin–orbit coupling, which would mix them, so the real states are combinations of them.", "The electrons with a U may settle in several states, and this is the lowest that a search found in this cell. The orbitals with a U have less symmetry than the starting structure, and the atoms were free to follow. An order of f orbitals can distort a crystal far more here than it really does.", "Any gap is under 0.05 eV, as the valence and conduction bands touch or nearly do.", "The crystal comes out as a metal with its U, which suits insulators: a U favours moments, and an order of charges or orbitals that would open a gap can be missed."]}, "run_times": {"relaxation_and_ground_state": ["The learned potential PET-OMat, first guess at the structure, which DFT may not use (6 atoms): 9 s on 4 vCPUs (AMD EPYC).", "r²SCAN+U single point, 17 runs (6 atoms): from 10 s (75 k-points, spin-polarised, light settings) to 3.2 min (108 k-points, spin-polarised) on 4 vCPUs, summing to 20 min.", "r²SCAN+U single point, 9 runs (spin-polarised, light settings): from 87 s (12 atoms, 200 k-points) to 17 min (24 atoms, 128 k-points) on 16 vCPUs (Intel Xeon), summing to 69 min.", "r²SCAN+U single point, 2 runs (spin-polarised): 9.6 min (12 atoms, 616 k-points) and 36 min (24 atoms, 384 k-points) on 32 vCPUs.", "r²SCAN+U search for the lowest filling of the orbitals, 3 runs (6 atoms, 32 k-points, spin-polarised, light settings): 37 to 97 s each on 4 vCPUs, summing to 3.3 min.", "r²SCAN+U relaxation, 4 runs (6 atoms, spin-polarised): from 3.2 min (500 k-points, 10 steps) to 5.1 min (1,183 k-points, 7 steps) on 16 vCPUs (Intel Xeon), summing to 15 min.", "r²SCAN+U relaxation, 9 runs (spin-polarised): from 6.2 min (12 atoms, 250 k-points, 2 steps) to 2.0 h (24 atoms, 384 k-points, 8 steps) on 32 vCPUs, summing to 4.9 h.", "r²SCAN+U single point, with its SCF unconverged, 2 runs (24 atoms, spin-polarised): 4.2 min (128 k-points, light settings) and 10 min (384 k-points) on 16 vCPUs.", "r²SCAN+U relaxation, with its SCF unconverged, 8 runs (spin-polarised): from 3.0 min (12 atoms, 250 k-points) to 22 min (24 atoms, 384 k-points) on 16 vCPUs, summing to 64 min.", "r²SCAN+U single point with band energies, 3 runs (6 atoms, 1,183 k-points, spin-polarised): from 87 s (bands at 30 k-points) to 2.6 min (bands at 22 k-points) on 16 vCPUs (Intel Xeon), summing to 6.0 min.", "r²SCAN+U single point with density of states (6 atoms, 256 k-points, 2,048-point k-mesh for the density of states, spin-polarised): 60 s on 16 vCPUs (Intel Xeon).", "r²SCAN+U+SOC single point with density of states (6 atoms, 256 k-points, 2,048-point k-mesh for the density of states): 3.4 min on 16 vCPUs (Intel Xeon).", "Together these used 228 vCPU-hours."]}}